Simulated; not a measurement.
{"material": "amorphous SiO₂/largely crystalline HfO₂ with an oxide layer of 50% P and 50% W", "family": "dipole layers between amorphous silica and largely crystalline hafnia", "design": {"dopant": "W", "codopant": "P", "share": 50}, "added_cations_1e14_per_cm2": {"P": 3.63, "W": 3.63}, "method": "Learned potentials made this structure. NEP89 quenched the two films, and PET-MAD relaxed them, and then, with every mass set to 25 u, melted the middle of the stack at 5000 K, held it at 3200 K for 4.5 ps, cooled it to 1400 K in 9 ps and then to 100 K, and relaxed it. r²SCAN at 500 eV (PAW, Γ point, dipole correction) then relaxed it for up to 12 steps, towards 0.12 eV/Å. Atoms tagged 0 stayed where the potentials put them, and those tagged 2 moved as one body. The undoped stacks' and crystalline oxides' values were calculated beforehand in the DFT code, with the same PAW files. A threshold shift is the vacuum step of a blank, which is the same stack with a layer of HfO₂, less this stack's. In trials with P alone, no chain of bonds joined the silica to the hafnia in 3 of 16 cells. The shift of such a cell is that of two separate faces with the oxide between them, and not of a bonded gate stack.", "check_against_measurements": "This method missed its check: for six elements, differences between mean shifts were 0.32 V off, where 0.25 was allowed and predicting no change gives 0.44. That supports a large change's direction, and not its size. The other quantities are unchecked. No measured shift was compared for P. No measured shift was compared for W.", "limits": "There is no silicon channel, gate metal or fixed charge, and the layer was put at the interface by hand. The potentials have no explicit long-range electrostatics. PET-MAD's energies favour large dipoles more than r²SCAN's do, so it probably exaggerates differences between layers. The slab's free faces can set its gap. The melt's height is fixed by an assumed volume for each oxide, which the added thickness mostly repeats.", "note": "This is one small glass. Its step scatters from glass to glass by 0.6 to 1.2 V, depending on the layer, so only the mean of many is a prediction. A state's shares are as the DFT code divides it among the atoms, and another division would give other shares.", "zero_of_the_shifts": "The blank only adds HfO₂ to HfO₂, which should shift nothing, yet its vacuum step lies 0.26 ± 0.05 V from that of the stack with no layer, for an unknown cause. So the zero of these shifts is unsure by about that much, and those from the blank were mostly more negative than the measured ones.", "threshold_shift_of_all_cells_V": {"mean": -0.335, "standard_error": 0.097, "cells": 124, "mean_from_the_stack_with_no_layer": -0.058}, "r2SCAN": {"vacuum_step_hafnia_less_silica_eV": -0.85, "slab_gap_eV": 2.763, "highest_filled_state_shares": {"O": 0.95, "Si": 0.0, "Hf": 0.05, "P": 0.0, "W": 0.01}, "lowest_empty_state_shares": {"O": 0.37, "Si": 0.0, "Hf": 0.03, "P": 0.01, "W": 0.59}, "threshold_shift_V": -0.743, "largest_force_left_eV_per_angstrom": 0.273, "dopants": {"P": {"effective_coordination_number": 3.91, "oxygen_bond_angstrom": 1.53, "share_of_its_oxygens_on_Si": 0.13, "share_of_its_oxygens_on_Hf": 0.53}, "W": {"effective_coordination_number": 4.14, "oxygen_bond_angstrom": 1.808, "share_of_its_oxygens_on_Si": 0.0, "share_of_its_oxygens_on_Hf": 0.53}}, "Si_O_Si_bridges": 47, "oxygens_on_one_Si": 2, "O_O_bonds": 0}, "structure_from_the_learned_potentials": {"cell_angstrom": [10.5, 10.5, 31.0], "elements": "O O O Si O O Si O O Si Si Si O O Si Si O Si O Si O Si Si Si O O Si O Si O O O Si Si O O Si O O Si O O Si O O O O O O O O O O Si O Si Si O O Si O O O O O O O O Si O O O O O O O Hf Hf Hf Hf Hf Hf O Hf O Hf O O O O Hf O Hf O O O Hf O O Hf O O O O O O Hf Hf O O O O Hf Hf O O O O O O O O O O Hf O O O O O Hf Hf Hf Hf O Hf O Hf O O O O O Hf P O O O O O P O O O W W O O O O W O O O O O P O O W O O O P", "tags": "100100001000001110111101111100100010100001000010111100110001100001110101211222212111111212221122221122111111212121212111212221212211222212121221111111111111111111111111111111", "positions_angstrom": [[1.518, 10.199, 12.907], [1.394, 6.51, 7.684], [8.62, 4.161, 5.426], [0.492, 6.481, 11.217], [8.257, 10.079, 8.966], [5.277, 7.773, 5.898], [3.845, 8.242, 6.466], [9.301, 0.424, 6.865], [5.138, 8.335, 10.407], [4.896, 7.31, 9.177], [1.675, 0.043, 9.052], [8.517, 4.153, 8.554], [9.757, 8.275, 7.598], [2.667, 0.768, 8.015], [8.454, 9.969, 10.622], [7.055, 2.237, 11.293], [5.725, 2.344, 12.221], [6.628, 7.547, 6.752], [4.303, 5.949, 9.856], [2.787, 0.19, 12.051], [4.056, 2.252, 10.178], [7.483, 7.575, 12.558], [4.367, 3.67, 6.469], [4.718, 8.282, 11.986], [10.008, 10.009, 11.168], [9.945, 5.397, 11.828], [8.438, 4.918, 11.463], [0.597, 7.776, 12.203], [2.022, 5.938, 6.301], [6.277, 7.185, 8.319], [7.995, 8.559, 11.359], [3.202, 4.806, 6.335], [3.911, 0.792, 7.004], [8.727, 9.536, 7.516], [6.556, 2.565, 9.77], [3.847, 7.892, 8.07], [0.249, 9.337, 12.457], [3.892, 2.138, 6.046], [4.679, 3.568, 8.058], [0.535, 7.675, 8.404], [0.061, 2.708, 6.595], [8.095, 3.373, 11.848], [7.195, 4.681, 6.097], [7.486, 8.92, 6.684], [1.434, 8.998, 8.648], [0.747, 5.16, 5.584], [9.844, 9.424, 13.834], [3.81, 9.864, 6.224], [10.49, 7.064, 9.799], [7.69, 0.744, 11.281], [6.012, 8.084, 12.935], [3.175, 1.7, 12.506], [7.202, 4.192, 7.635], [10.064, 4.243, 6.246], [7.426, 6.022, 12.093], [3.486, 5.692, 11.255], [5.148, 2.332, 8.987], [7.341, 6.294, 6.035], [0.371, 0.977, 8.851], [4.209, 2.682, 11.737], [2.313, 0.089, 10.516], [2.702, 7.331, 5.712], [9.688, 4.899, 7.697], [8.979, 2.593, 8.671], [5.714, 4.137, 5.619], [1.89, 5.71, 11.022], [3.892, 4.264, 11.907], [8.265, 4.991, 9.874], [9.943, 1.676, 7.719], [3.802, 6.96, 12.22], [5.21, 1.019, 8.0], [4.012, 9.678, 12.315], [9.962, 0.838, 25.574], [1.466, 1.993, 19.619], [9.385, 7.066, 20.548], [1.213, 3.231, 23.558], [2.965, 4.648, 24.039], [1.212, 1.986, 25.146], [8.218, 7.23, 25.149], [9.722, 0.351, 20.533], [6.464, 4.649, 24.038], [6.439, 0.152, 19.86], [2.752, 1.935, 21.701], [8.023, 8.205, 21.516], [3.707, 9.662, 15.149], [3.023, 5.9, 20.003], [6.521, 7.054, 22.139], [8.224, 8.48, 23.566], [10.145, 1.819, 21.823], [1.214, 5.759, 23.758], [9.965, 9.894, 24.052], [1.216, 8.48, 23.566], [1.307, 8.36, 21.331], [10.032, 4.464, 21.949], [9.968, 8.527, 25.528], [2.964, 8.529, 25.522], [8.214, 1.983, 25.144], [2.962, 3.281, 25.514], [4.914, 6.471, 20.074], [8.34, 3.386, 21.297], [9.963, 3.279, 25.519], [4.713, 0.51, 23.755], [1.139, 9.974, 20.138], [9.97, 3.263, 19.664], [6.406, 9.649, 21.818], [3.397, 6.571, 18.067], [4.901, 7.998, 21.552], [4.587, 3.096, 21.437], [4.716, 5.763, 23.751], [8.255, 9.688, 19.981], [6.461, 3.28, 25.51], [2.926, 4.44, 21.691], [2.962, 9.897, 24.048], [5.444, 7.531, 18.385], [2.969, 6.086, 25.567], [6.428, 3.914, 21.819], [8.216, 0.507, 23.759], [2.951, 7.119, 21.635], [2.976, 9.597, 21.867], [3.364, 0.762, 18.349], [2.963, 0.84, 25.57], [9.948, 9.363, 21.949], [1.212, 0.508, 23.761], [4.711, 3.236, 23.555], [6.463, 9.898, 24.047], [8.052, 4.814, 19.72], [6.465, 6.086, 25.566], [5.902, 4.138, 17.097], [8.22, 3.231, 23.557], [8.216, 5.76, 23.755], [1.435, 7.108, 17.403], [2.976, 0.476, 20.37], [4.712, 1.986, 25.14], [4.717, 7.233, 25.145], [9.964, 6.084, 25.571], [9.965, 4.646, 24.043], [0.042, 7.536, 15.463], [1.216, 7.231, 25.15], [7.13, 6.528, 17.671], [6.466, 8.528, 25.519], [4.816, 9.12, 19.763], [4.715, 8.485, 23.563], [6.461, 0.84, 25.568], [1.07, 3.184, 21.439], [0.197, 2.284, 18.756], [8.659, 8.991, 15.971], [2.781, 9.006, 17.198], [4.595, 1.68, 16.276], [6.114, 1.795, 18.519], [4.987, 7.901, 16.364], [1.787, 4.11, 17.578], [2.64, 7.273, 15.497], [4.922, 1.232, 20.759], [9.931, 6.614, 17.998], [8.426, 6.401, 19.004], [3.251, 0.467, 16.545], [7.962, 1.302, 16.428], [1.798, 1.115, 15.982], [9.958, 1.004, 18.503], [7.107, 7.634, 19.702], [7.282, 10.247, 16.294], [1.353, 5.222, 16.666], [7.855, 1.571, 20.619], [6.324, 10.275, 14.885], [0.634, 3.0, 17.436], [6.397, 9.716, 17.856], [9.434, 8.287, 14.826], [1.506, 7.302, 19.541], [4.394, 3.714, 19.454], [4.954, 2.949, 17.817], [8.41, 7.488, 13.944], [3.086, 3.481, 17.162], [1.745, 4.522, 19.054], [3.59, 8.325, 15.963]]}, "structure_after_r2SCAN": {"cell_angstrom": [10.5, 10.5, 31.0], "elements": "O O O Si O O Si O O Si Si Si O O Si Si O Si O Si O Si Si Si O O Si O Si O O O Si Si O O Si O O Si O O Si O O O O O O O O O O Si O Si Si O O Si O O O O O O O O Si O O O O O O O Hf Hf Hf Hf Hf Hf O Hf O Hf O O O O Hf O Hf O O O Hf O O Hf O O O O O O Hf Hf O O O O Hf Hf O O O O O O O O O O Hf O O O O O Hf Hf Hf Hf O Hf O Hf O O O O O Hf P O O O O O P O O O W W O O O O W O O O O O P O O W O O O P", "tags": "100100001000001110111101111100100010100001000010111100110001100001110101211222212111111212221122221122111111212121212111212221212211222212121221111111111111111111111111111111", "positions_angstrom": [[1.389, 10.283, 12.858], [1.394, 6.51, 7.684], [8.62, 4.161, 5.426], [0.447, 6.533, 11.251], [8.257, 10.079, 8.966], [5.277, 7.773, 5.898], [3.845, 8.242, 6.466], [9.301, 0.424, 6.865], [5.097, 8.352, 10.403], [4.896, 7.31, 9.177], [1.675, 0.043, 9.052], [8.517, 4.153, 8.554], [9.757, 8.275, 7.598], [2.667, 0.768, 8.015], [8.411, 9.992, 10.599], [7.028, 2.257, 11.299], [5.693, 2.353, 12.213], [6.628, 7.547, 6.752], [4.272, 5.962, 9.854], [2.714, 0.208, 12.06], [4.053, 2.236, 10.168], [7.398, 7.608, 12.483], [4.367, 3.67, 6.469], [4.656, 8.299, 11.979], [9.97, 10.025, 11.075], [9.886, 5.451, 11.84], [8.396, 4.947, 11.461], [0.481, 7.838, 12.23], [2.022, 5.938, 6.301], [6.277, 7.185, 8.319], [7.939, 8.573, 11.289], [3.202, 4.806, 6.335], [3.911, 0.792, 7.004], [8.727, 9.536, 7.516], [6.552, 2.581, 9.766], [3.847, 7.892, 8.07], [0.138, 9.407, 12.418], [3.892, 2.138, 6.046], [4.679, 3.568, 8.058], [0.535, 7.675, 8.404], [0.061, 2.708, 6.595], [8.058, 3.403, 11.848], [7.195, 4.681, 6.097], [7.486, 8.92, 6.684], [1.434, 8.998, 8.648], [0.747, 5.16, 5.584], [9.603, 9.65, 13.682], [3.81, 9.864, 6.224], [10.487, 7.078, 9.801], [7.656, 0.759, 11.284], [5.969, 8.181, 12.913], [3.132, 1.709, 12.496], [7.202, 4.192, 7.635], [10.064, 4.243, 6.246], [7.351, 6.054, 12.045], [3.457, 5.7, 11.258], [5.148, 2.332, 8.987], [7.341, 6.294, 6.035], [0.371, 0.977, 8.851], [4.177, 2.677, 11.728], [2.306, 0.092, 10.509], [2.702, 7.331, 5.712], [9.688, 4.899, 7.697], [8.979, 2.593, 8.671], [5.714, 4.137, 5.619], [1.856, 5.776, 11.073], [3.845, 4.256, 11.869], [8.257, 4.999, 9.865], [9.943, 1.676, 7.719], [3.819, 6.942, 12.232], [5.21, 1.019, 8.0], [3.891, 9.649, 12.334], [8.925, 1.088, 25.353], [0.525, 2.339, 19.338], [8.392, 7.289, 20.372], [0.175, 3.481, 23.337], [1.928, 4.898, 23.818], [0.175, 2.236, 24.924], [7.181, 7.48, 24.928], [8.684, 0.607, 20.291], [5.427, 4.9, 23.817], [5.431, 0.427, 19.581], [1.711, 2.185, 21.514], [7.008, 8.455, 21.287], [2.859, 9.958, 15.009], [2.036, 6.119, 19.844], [5.493, 7.324, 21.936], [7.187, 8.73, 23.345], [9.116, 2.054, 21.604], [0.177, 6.009, 23.537], [8.928, 10.145, 23.831], [0.179, 8.73, 23.344], [0.292, 8.634, 21.127], [8.991, 4.706, 21.733], [8.931, 8.777, 25.307], [1.927, 8.779, 25.301], [7.176, 2.234, 24.923], [1.925, 3.531, 25.293], [3.918, 6.663, 19.929], [7.307, 3.616, 21.091], [8.926, 3.53, 25.298], [3.676, 0.76, 23.534], [0.111, 10.26, 19.933], [8.975, 3.507, 19.464], [5.373, 9.906, 21.58], [2.463, 6.784, 17.88], [3.895, 8.265, 21.327], [3.551, 3.327, 21.219], [3.678, 6.013, 23.53], [7.23, 9.933, 19.758], [5.424, 3.53, 25.288], [1.875, 4.687, 21.471], [1.925, 10.147, 23.827], [4.477, 7.627, 18.204], [1.932, 6.336, 25.346], [5.389, 4.121, 21.597], [7.179, 0.757, 23.538], [1.931, 7.371, 21.443], [1.98, 9.847, 21.617], [2.371, 0.909, 18.152], [1.926, 1.09, 25.349], [8.916, 9.63, 21.722], [0.174, 0.758, 23.54], [3.674, 3.487, 23.334], [5.426, 10.148, 23.826], [7.027, 5.018, 19.539], [5.428, 6.337, 25.345], [4.791, 4.521, 16.907], [7.182, 3.481, 23.336], [7.179, 6.01, 23.534], [0.514, 7.365, 17.306], [1.922, 0.764, 20.168], [3.675, 2.236, 24.918], [3.68, 7.483, 24.924], [8.927, 6.335, 25.35], [8.928, 4.896, 23.822], [-0.621, 8.236, 15.765], [0.178, 7.482, 24.929], [6.205, 6.71, 17.454], [5.429, 8.779, 25.298], [3.944, 9.295, 19.443], [3.678, 8.735, 23.342], [5.424, 1.09, 25.347], [0.023, 3.429, 21.239], [-0.785, 2.574, 18.524], [7.816, 9.508, 15.402], [1.808, 9.18, 16.942], [3.531, 2.014, 16.08], [5.062, 2.164, 18.309], [4.098, 8.231, 16.257], [0.717, 4.444, 17.296], [1.91, 7.508, 15.099], [3.881, 1.481, 20.505], [8.982, 6.778, 17.843], [7.465, 6.59, 18.808], [2.278, 0.713, 16.35], [7.116, 1.806, 16.133], [0.777, 1.293, 15.825], [9.009, 1.278, 18.268], [6.145, 7.83, 19.476], [6.463, 10.738, 15.989], [0.375, 5.544, 16.333], [6.846, 1.821, 20.35], [5.359, 10.812, 14.696], [-0.441, 3.336, 17.194], [5.641, 10.233, 17.555], [8.937, 8.725, 14.736], [0.541, 7.607, 19.358], [3.286, 4.012, 19.263], [3.88, 3.283, 17.6], [8.321, 7.6, 13.864], [2.003, 3.743, 16.966], [0.646, 4.959, 18.74], [2.709, 8.566, 15.745]]}, "run_times": ["melt and quench of 2 cells with the learned potential PET-MAD, 64 runs (174 atoms): 2,220 to 6,675 s each on 4 vCPUs (AMD EPYC, Intel Xeon).", "r²SCAN relaxation, 128 runs (174 atoms): 137 to 687 s each on 16 vCPUs (AMD EPYC, Intel Xeon).", "HSE06 single point, 4 runs (174 atoms): 412 to 804 s each on 16 vCPUs (AMD EPYC, Intel Xeon)."]}